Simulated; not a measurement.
{"property": "XPS core-level shifts at a defect", "host": "hafnon, HfSiO₄", "formula": "HfSiO4", "space_group": "I4_1/amd", "defect": "P on a site of Si next to a vacancy of Si", "symbol": "P_Si–v_Si(-3)", "charge": -3, "series": ["Core-level shifts of P in hafnon, HfSiO₄", "Core-level shifts of the host's atoms around a guest on a site of Si next to a vacancy of Si in hafnon, HfSiO₄"], "method": "Every value is calculated by DFT, and not measured, in the plane-wave PAW program VASP 6.6.1. The cell has 180 sites, on a lattice from r²SCAN in our DFT code, with one mean-value k-point, a cutoff of 410 eV and the PAW files Hf_sv_GW, O, P_GW and Si_GW. The start is the lowest state of this charge in an earlier search of many sites, shapes and spins, in r²SCAN and HSE06. Its relaxation is in the meta-GGA r²SCAN, as a closed shell. That state's bonds, charges and core levels are used to choose at most three atoms, within 5.5 Å of the defect. On that structure, r²SCAN, the screened hybrid HSE06 and the GGA PBEsol give each one's binding energy as the difference of two total energies (ΔSCF), without and with a whole core hole. Its electron leaves the cell, the valence electrons relax, and the atoms and the other core electrons are held. The hole has no spin, and there is no spin–orbit coupling. Such an energy holds a constant of the PAW file, so only its shift is given, from a reference in the same supercell. Our own code aligns each cell with the perfect one by its far atoms' core levels, and takes out the potential of a charged defect's images, as Kumagai and Oba's point charges (Phys. Rev. B 89, 195205) in the crystal's calculated static permittivity. Bader charges are from critic2, with the smooth valence density summed in the whole density's basins, so they can differ from all-electron ones. The warm-ups start from neutral atoms' density, which in a charged cell draws a harmless warning from VASP's mixer (BRMIX).", "definitions": "A positive shift is to a higher binding energy. It's that between two peaks of one sample, with one Fermi level, in the limit of few defects. A defect that moves the Fermi level also moves all the peaks together, which isn't counted. A charged defect's own potential is counted, with no screening by free carriers or by a nearby defect of the other sign. The initial-state part is from the Kohn–Sham core level in the ground state, and the screening part is the rest, which is negative where the electrons screen the hole better than at the reference. The final state is the one that an SCF with a closed shell reached, and there are no satellites, widths or intensities. Few atoms lie beside a dilute defect, so a shift doesn't show that its peak could be seen. A small v is a vacancy.", "lab_check": "This method missed its lab check, whose mark was a mean miss of 25%. On 36 shifts of a host's atom with one or two known bonds changed, r²SCAN's mean miss was 0.63 eV, or 56% of the measured shifts' mean size (59% in HSE06 and 52% in PBEsol). Of the 34 that were measured at 0.3 eV or more, it gave 33 the right sign and 1 almost no shift, but it gave the smaller shift of Si–H in silicon the wrong sign. All are lines of O, C, Si, Ge or As, so no metal's line was checked, and none was measured at a lone defect in a bulk crystal. They are of the same bond at a surface, at an interface or in a film, where its strain, screening and charge differ. Our shift was too large in 13 of the 14 where our defect was charged (mostly O–H), and too small in 15 of the 22 where it was neutral. On 6 shifts between two forms of a guest, mostly in heavily doped or implanted samples, r²SCAN's mean miss was 2.55 eV (89%), with every sign right. Most of that miss is from two shifts in SiO₂ between forms of opposite charge, which it made about 2.5 times too large.", "known_error": "In our tests in r²SCAN, a cell about twice as large moved 35 shifts at 16 charged defects by a mean 0.02 eV (1.5% of their mean size) and at most 0.08, and 12 shifts at 6 neutral ones by a mean 0.04 eV (6%) and at most 0.15, at a deep defect in silicon. A cutoff of 600 eV with harder PAW files for the light elements moved 20 shifts by a mean 0.01 eV (0.7%). Like atoms' core levels in the perfect cells differ by up to 0.04 eV, and mostly by under 0.01, so a shift of under 0.1 eV means little. Searching 61 defects again, with three times the random moves, found a lower state at 7 of their 183 stable charges (4%).", "notes": ["In our tests on a few gas molecules, the frozen core of this PAW file for P made P 2p shifts about 8% larger than all-electron ΔSCF's in PySCF.", "In our tests on a few gas molecules, the frozen core of this PAW file for Si made Si 2p shifts about 10% larger than all-electron ΔSCF's in PySCF with bonds to F or Cl, and about 20% with bonds to O."], "lines": [{"line": "P 2p", "atom": "P2", "which": "the defect's own P", "neighbours_in_r²SCAN": "4 O at 1.53 to 1.54 Å", "Bader_charge_in_r²SCAN_e": 3.75, "against": "the line of P_Si(+1) in the same crystal", "shift_eV": {"r²SCAN": -1.01, "HSE06": -1.02, "PBEsol": -1.0}, "agreement_between_methods": "The three methods agree on the sign. They span 0.02 eV, or 2% of their mean size.", "parts_in_r²SCAN_eV": {"initial_state": -1.02, "screening": 0.01}, "alignment_and_images_included_in_r²SCAN_eV": -1.12, "reference_sites_in_r²SCAN": [{"neighbours": "4 O at 1.54 Å", "Bader_charge_e": 3.75}]}, {"line": "Si 2p", "atom": "Si1", "which": "part of the defect itself, on no site of Si's own or sharing one", "neighbours_in_r²SCAN": "6 O at 1.79 to 1.81 Å", "Bader_charge_in_r²SCAN_e": 3.23, "against": "the line of Si in the perfect crystal", "shift_eV": {"r²SCAN": -0.86, "HSE06": -0.91, "PBEsol": -0.86}, "agreement_between_methods": "The three methods agree on the sign. They span 0.05 eV, or 6% of their mean size.", "parts_in_r²SCAN_eV": {"initial_state": -0.49, "screening": -0.37}, "alignment_and_images_included_in_r²SCAN_eV": -0.88, "reference_sites_in_r²SCAN": [{"neighbours": "4 O at 1.62 Å", "Bader_charge_e": 3.19}]}, {"line": "O 1s", "atom": "O6", "which": "the O whose bonds the defect changes most, or one of several such, which is on or near a site of its own, 1.5 Å from the nearest part of the defect", "neighbours_in_r²SCAN": "1 P at 1.54 Å and 2 Hf at 2.19 to 2.40 Å", "Bader_charge_in_r²SCAN_e": -1.49, "against": "the line of O in the perfect crystal", "shift_eV": {"r²SCAN": 0.49, "HSE06": 0.5, "PBEsol": 0.42}, "agreement_between_methods": "The three methods agree on the sign. They span 0.08 eV, or 17% of their mean size.", "parts_in_r²SCAN_eV": {"initial_state": 0.33, "screening": 0.16}, "alignment_and_images_included_in_r²SCAN_eV": -0.79, "reference_sites_in_r²SCAN": [{"neighbours": "1 Si at 1.62 Å and 2 Hf at 2.12 to 2.26 Å", "Bader_charge_e": -1.48}]}], "structure_in_r²SCAN": {"shape": "One Si lies between the sites, with 6 O at 1.79 to 1.81 Å. One P lies on a 4-fold site of Si, with 4 O at 1.53 to 1.54 Å. A 4-fold site of Si is empty, 1.81 Å from the Si and 5.53 Å from the P. A 4-fold site of Si is empty, 1.80 Å from the Si and 3.62 Å from the P. The two empty sites are 3.61 Å apart. Those two atoms are 4.31 Å apart.", "largest_force_eV_per_Å": 0.03, "triplet_above_the_closed_shell_at_this_structure_and_k_point_eV": 5.26, "nearest_and_most_shifted_atoms": {"columns": "atom, x, y and z (Å from the defect's middle), Bader charge (e), and initial-state shift (eV; Hf 4f, O 1s, P 2p and Si 2p) from its own site in the perfect crystal, or for one of the defect's own atoms from its reference", "rows": ["Si1 0.410 0.823 -0.557 +3.23 -0.49", "P2 -1.236 -2.475 1.671 +3.75 -1.02", "O3 -0.050 -2.522 0.699 -1.49 +0.19", "O4 -1.208 -1.317 2.680 -1.49 +0.20", "O5 -2.403 -2.430 0.665 -1.49 +0.32", "O6 -1.268 -3.660 2.661 -1.49 +0.33", "O7 0.032 0.828 1.200 -1.38 -1.87", "O8 0.782 0.810 -2.311 -1.38 -1.88", "O9 3.355 0.824 -2.430 -1.18 -2.46", "O10 1.679 2.025 -0.129 -1.38 -1.83", "O11 -0.857 2.029 -0.989 -1.38 -1.82", "O12 -2.539 0.827 1.321 -1.18 -2.48", "O13 -0.862 -0.400 -0.976 -1.38 -1.77", "O14 1.666 -0.400 -0.119 -1.38 -1.79", "Hf15 -1.282 0.874 2.825 +2.70 -1.21", "Hf16 2.101 0.826 -3.950 +2.71 -1.29"]}, "references": {"P_Si(+1)": "One P lies on a 4-fold site of Si, with 4 O at 1.54 Å."}, "primitive_cell_Å": ["3.2906 3.2906 2.9854", "-3.2906 -3.2906 2.9854", "3.2906 -3.2906 -2.9854"], "supercell_matrix": [[3, 1, 1], [-1, 0, 2], [-2, -3, -2]], "nearest_image_Å": 13.7}, "run_times": ["r²SCAN relaxation in VASP, with core levels and a triplet's single point, 2 runs (179 to 180 atoms): 1,630 to 2,100 s each on 16 vCPUs (AMD EPYC).", "r²SCAN relaxation of the perfect cell in VASP, with core levels (180 atoms): 632 s on 16 vCPUs (AMD EPYC).", "r²SCAN single point in VASP, and its Bader charges in critic2, 3 runs (179 to 180 atoms): 310 to 467 s each on 16 vCPUs (AMD EPYC, Intel Xeon).", "r²SCAN single points without a core hole and with each, in VASP, from a semilocal warm-up, 4 runs (179 to 180 atoms): 942 to 1,479 s each on 16 vCPUs (AMD EPYC, Intel Xeon).", "HSE06 single point without a core hole, in VASP, from a semilocal warm-up, 3 runs (179 to 180 atoms): 2,347 to 2,858 s each on 16 vCPUs (AMD EPYC, Intel Xeon).", "HSE06 single point with a core hole, in VASP, from a semilocal warm-up, 6 runs (179 to 180 atoms): 2,060 to 6,414 s each on 16 vCPUs (AMD EPYC).", "PBEsol single points without a core hole and with each, in VASP, from a semilocal warm-up, 4 runs (179 to 180 atoms): 428 to 834 s each on 16 vCPUs (AMD EPYC).", "PBEsol single point without a core hole, in VASP, from a semilocal warm-up (180 atoms): 259 s on 16 vCPUs (AMD EPYC)."]}